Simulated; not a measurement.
{"subject": "Diffusion of Nb in place of Si, with one Si vacancy, along the (131) twin boundary of TiSi2 (C54)", "series": ["Vacancies, alone or with a guest, diffusing along the (131) twin boundary of TiSi2 (C54), in which the moving element changes", "Diffusion of Nb in place of Si, with one Si vacancy, along grain boundaries of TiSi2 (C54), in which the boundary changes"], "method": "Plane-wave PAW r²SCAN, at a cutoff of 360 eV, with no spin–orbit coupling, zero-point energy, tunnelling or entropy. The periodic cell has 144 sites and one defect, 8.3 Å from its images. Its size is fixed, as are the atoms at its second boundary, 13.7 Å away. The perfect crystal's cell has 96 sites, and meshes that are about as dense. A learned potential proposed the defect's forms and the hops between them, some of several atoms at once, within about 4.5 Å of the boundary. An optimiser of ours then relaxed on r²SCAN's forces the forms that might be lowest, and the forms and saddles of the lowest routes, aiming at 0.03 eV/Å, on 5 k-points and with a Gaussian smearing of 0.25 eV. Those runs had no spin. It passed by those of the host's hops that the potential, corrected by the case's DFT results, put about 0.3 eV or more under their route's top. For some lesser hop it found only a path that stays under the route's top, and no saddle. Hops in which atoms pass from site to site in a ring round the cell, or that take an antisite about half its width from the rest of the defect, were left out. Each relaxed hop was traced from end to end, in steps that move no atom by more than about 1 Å, so a short one may have no points but its ends and its top. No frequencies were calculated. Each energy is a single point on 27 k-points, with a search for lower electronic states, extrapolated from a smearing of 0.15 eV. There the program solves a few k-points and interpolates to the rest, and the search's trials take a coarser mesh. The other methods are such single points on r²SCAN's deciding structures, on 27 k-points, scaled to their own volume of TiSi2: PBEsol (330 eV, lengths × 0.996) and RPBE (330 eV, lengths × 1.0114). Lengths, charges and moments are r²SCAN's. A route is a chain of hops that carries Nb on without end, at least partly along the named direction, and its migration barrier is its highest point over that defect's lowest form. A guest and its vacancy or extra atom travel together, within about half the cell's width, so routes on which they part are left out. Of the host's atoms only Si was sent from site to site, so forms and routes with antisites weren't sought, though any that turned up count. They could raise or lower the barrier. Each migration barrier counts from the lowest state in its own cell, so where the boundary binds the mover it can have a higher one than the crystal and still carry more.", "known_errors": "In random cases without a gap, a second search, twice as hard and on another potential, changed the easiest direction's value by 0.03 eV on average (2% of the mean value), and by over 0.1 eV in 4 of 32, and the other direction's by 0.02 eV on average (1% of the mean value), and by over 0.1 eV in 3 of 32. In tests, mostly of metals' grain boundaries, a new search in a cell of about twice the area changed the easiest direction's value by 0.15 eV on average (8% of the mean value), and by over 0.1 eV in 7 of 12, and the other direction's by 0.13 eV on average (6% of the mean value), and by over 0.1 eV in 3 of 11. One ordered boundary or interface at 0 K isn't a real one, which is more disordered and has many routes. ", "lab_check": "Too few measurements could be compared to pass or fail our migration barriers in conducting compounds. The mean error of r²SCAN was 1.56 eV for 3 loosely measured activation energies of guests in films of TiN (205% of their size, with all of ours too high). Such measurements disagree widely, and a film may have open gaps between its grains.", "clean_boundary": {"method": "r²SCAN", "crystal": "C54", "disorientation_deg": 66.71, "energy_J_m2": 0.543, "excess_volume_A": -0.03, "work_of_separation_J_m2": 3.09, "roomiest_hole_radius_A": 1.89, "roomiest_hole_radius_in_the_bulk_A": 1.74, "repeat_in_coincidence_cells": 1, "found_by": "A search of 1,175 trials on interatomic potentials, ranked by the learned PET-MAD, varied the grains' slide, the boundary's number of atoms and its repeat, at the crystal's composition. r²SCAN relaxed the lowest candidates, and this is the lowest of those that ended soundly, or the simplest that ties with it."}, "structures": {"of": "Nb in place of Si, with one Si vacancy, at the boundary, relaxed in r²SCAN", "cell_A": [[6.2638, 7.4844, 0.0], [-3.5063, 7.4844, 0.0], [0.0, 0.0, 27.4326]], "boundary_at_z_A": 13.72, "symbols": "Ti Ti Ti Ti Ti Ti Ti Ti Si Si Si Si Si Si Si Si Si Si Si Si Si Si Si Si Ti Ti Ti Ti Ti Ti Ti Ti Ti Ti Ti Ti Ti Ti Ti Ti Ti Ti Ti Ti Ti Ti Ti Ti Ti Ti Ti Ti Ti Ti Ti Ti Ti Ti Ti Ti Ti Ti Ti Ti Si Si Si Si Si Si Si Si Si Si Si Si Si Si Si Si Si Si Si Si Si Si Si Si Si Si Si Si Si Si Si Si Si Si Si Si Si Si Si Si Si Si Si Si Si Si Si Si Si Si Si Si Si Si Si Si Si Si Si Si Si Si Si Si Si Si Si Si Si Si Si Si Si Si Si Si Si Si Nb", "lowest_form_A": [[1.4, 2.96, 0.41], [2.74, 5.87, 0.96], [4.99, 6.91, 25.63], [3.79, 4.06, 26.09], [2.78, 10.45, 0.41], [4.12, 13.36, 0.96], [6.37, 14.4, 25.63], [5.17, 11.55, 26.09], [5.22, 5.35, 0.4], [2.6, 0.58, 0.45], [0.2, 0.77, 0.92], [3.83, 3.39, 1.12], [1.33, 4.38, 25.55], [2.51, 1.89, 25.68], [2.54, 6.44, 25.9], [4.92, 1.69, 26.01], [6.6, 12.84, 0.4], [3.98, 8.06, 0.45], [1.58, 8.26, 0.92], [5.21, 10.88, 1.12], [2.71, 11.86, 25.55], [3.89, 9.37, 25.68], [3.92, 13.92, 25.9], [6.3, 9.17, 26.01], [5.13, 6.97, 2.62], [5.03, 2.37, 3.23], [2.59, 3.5, 4.98], [3.85, 6.37, 5.53], [0.04, 0.02, 7.26], [1.3, 2.87, 7.81], [3.75, 4.03, 9.55], [5.02, 6.88, 10.14], [1.23, 0.55, 11.93], [2.46, 3.46, 12.4], [4.84, 4.36, 14.13], [3.54, 1.69, 14.71], [1.14, 0.51, 16.28], [1.25, 5.15, 16.96], [3.68, 4.0, 18.69], [2.41, 1.1, 19.27], [6.23, 7.47, 20.98], [4.96, 4.6, 21.56], [2.51, 3.46, 23.25], [1.23, 0.61, 23.87], [6.51, 14.45, 2.62], [6.4, 9.85, 3.23], [3.97, 10.99, 4.98], [5.23, 13.86, 5.53], [1.42, 7.5, 7.24], [2.69, 10.38, 7.81], [5.13, 11.51, 9.52], [6.39, 14.36, 10.12], [2.62, 8.02, 11.75], [3.84, 10.87, 12.39], [6.26, 11.92, 14.09], [4.92, 9.07, 14.72], [2.54, 8.03, 16.5], [2.64, 12.62, 16.92], [5.07, 11.48, 18.7], [3.8, 8.61, 19.27], [7.6, 14.95, 21.0], [6.34, 12.08, 21.55], [3.89, 10.95, 23.25], [2.61, 8.09, 23.87], [2.58, 1.94, 2.66], [1.44, 4.5, 2.73], [3.88, 4.83, 3.23], [2.68, 7.36, 3.29], [1.41, 5.98, 4.96], [3.76, 1.03, 5.0], [1.32, 1.36, 5.5], [5.03, 3.9, 5.56], [3.75, 2.49, 7.2], [2.59, 5.01, 7.28], [5.02, 5.37, 7.8], [2.48, 0.41, 7.86], [2.58, 6.48, 9.49], [4.9, 1.54, 9.52], [2.45, 1.89, 10.08], [1.31, 4.39, 10.09], [4.93, 3.03, 11.83], [3.78, 5.61, 11.95], [3.69, 1.0, 12.22], [1.23, 5.78, 12.14], [1.04, 2.1, 14.1], [5.47, 6.67, 14.71], [2.4, 4.02, 14.92], [3.72, 5.62, 16.4], [4.85, 2.98, 16.5], [2.39, 2.64, 16.97], [3.6, 0.12, 16.98], [4.84, 1.52, 18.72], [2.52, 6.46, 18.76], [4.96, 6.12, 19.25], [1.24, 3.61, 19.29], [2.52, 4.99, 20.95], [3.68, 2.46, 21.02], [1.24, 2.12, 21.52], [3.78, 7.07, 21.59], [3.67, 0.98, 23.25], [1.36, 5.95, 23.28], [3.81, 5.59, 23.77], [4.95, 3.08, 23.84], [3.95, 9.43, 2.66], [2.82, 11.98, 2.73], [5.26, 12.31, 3.23], [4.06, 14.84, 3.29], [2.79, 13.47, 4.96], [5.14, 8.51, 5.0], [2.7, 8.84, 5.5], [6.41, 11.38, 5.56], [5.13, 9.98, 7.21], [3.96, 12.52, 7.29], [6.41, 12.85, 7.79], [3.85, 7.89, 7.85], [3.95, 13.98, 9.53], [6.29, 9.02, 9.56], [3.85, 9.39, 10.03], [2.69, 11.9, 10.15], [6.3, 10.54, 11.82], [5.07, 13.09, 12.01], [5.06, 8.49, 12.22], [2.7, 13.26, 12.4], [2.47, 9.35, 14.09], [5.87, 14.3, 14.29], [3.8, 11.5, 14.83], [5.08, 13.02, 16.29], [6.22, 10.49, 16.45], [3.79, 10.16, 16.96], [5.0, 7.65, 17.08], [6.25, 9.01, 18.71], [3.89, 13.95, 18.71], [6.33, 13.62, 19.23], [2.61, 11.09, 19.29], [3.89, 12.48, 20.93], [5.06, 9.95, 21.03], [2.62, 9.6, 21.52], [5.16, 14.56, 21.59], [5.05, 8.47, 23.25], [2.74, 13.44, 23.28], [5.19, 13.08, 23.78], [6.32, 10.56, 23.84], [2.51, 6.52, 14.18]], "top_of_the_easiest_route_A": [[1.4, 2.96, 0.41], [2.74, 5.87, 0.96], [4.99, 6.91, 25.63], [3.79, 4.06, 26.09], [2.78, 10.45, 0.41], [4.12, 13.36, 0.96], [6.37, 14.4, 25.63], [5.17, 11.55, 26.09], [5.22, 5.35, 0.4], [2.6, 0.58, 0.45], [0.2, 0.77, 0.92], [3.83, 3.39, 1.12], [1.33, 4.38, 25.55], [2.51, 1.89, 25.68], [2.54, 6.44, 25.9], [4.92, 1.69, 26.01], [6.6, 12.84, 0.4], [3.98, 8.06, 0.45], [1.58, 8.26, 0.92], [5.21, 10.88, 1.12], [2.71, 11.86, 25.55], [3.89, 9.37, 25.68], [3.92, 13.92, 25.9], [6.3, 9.17, 26.01], [5.13, 6.96, 2.62], [5.03, 2.36, 3.23], [2.59, 3.49, 4.98], [3.86, 6.36, 5.52], [0.05, -0.0, 7.25], [1.31, 2.86, 7.83], [3.77, 3.97, 9.49], [5.03, 6.84, 10.1], [1.26, 0.41, 11.86], [2.44, 3.37, 12.32], [4.78, 4.45, 14.06], [3.53, 1.7, 14.71], [1.18, 0.62, 16.44], [1.21, 5.18, 16.92], [3.68, 4.01, 18.71], [2.41, 1.15, 19.25], [6.21, 7.49, 21.0], [4.95, 4.61, 21.56], [2.5, 3.47, 23.25], [1.23, 0.61, 23.87], [6.51, 14.44, 2.62], [6.41, 9.85, 3.23], [3.98, 10.98, 4.98], [5.24, 13.84, 5.52], [1.43, 7.48, 7.24], [2.7, 10.34, 7.82], [5.13, 11.47, 9.49], [6.4, 14.33, 10.13], [2.58, 7.98, 11.86], [3.84, 10.86, 12.44], [6.16, 12.08, 14.17], [4.82, 9.14, 14.76], [2.52, 8.01, 16.36], [2.6, 12.59, 17.07], [5.05, 11.51, 18.7], [3.79, 8.6, 19.27], [7.6, 14.96, 20.99], [6.33, 12.1, 21.55], [3.88, 10.96, 23.26], [2.6, 8.09, 23.87], [2.58, 1.94, 2.66], [1.45, 4.49, 2.72], [3.88, 4.82, 3.23], [2.68, 7.35, 3.29], [1.42, 5.97, 4.95], [3.77, 1.01, 5.0], [1.32, 1.34, 5.5], [5.04, 3.88, 5.56], [3.76, 2.47, 7.2], [2.59, 5.01, 7.28], [5.03, 5.34, 7.77], [2.49, 0.39, 7.85], [2.58, 6.44, 9.5], [4.93, 1.49, 9.55], [2.45, 1.85, 10.06], [1.33, 4.37, 10.11], [4.92, 3.02, 11.8], [3.7, 5.52, 11.87], [3.66, 1.0, 12.2], [1.29, 5.71, 12.26], [0.27, 2.4, 13.07], [3.67, 6.89, 14.1], [2.34, 4.07, 14.81], [3.7, 5.52, 16.3], [4.82, 3.0, 16.47], [2.4, 2.73, 16.93], [3.61, 0.18, 17.02], [4.86, 1.53, 18.71], [2.5, 6.47, 18.73], [4.94, 6.16, 19.24], [1.22, 3.63, 19.29], [2.5, 5.01, 20.94], [3.67, 2.47, 21.03], [1.23, 2.13, 21.51], [3.77, 7.08, 21.6], [3.66, 0.99, 23.25], [1.35, 5.96, 23.28], [3.8, 5.6, 23.78], [4.94, 3.08, 23.84], [3.96, 9.42, 2.66], [2.83, 11.97, 2.72], [5.26, 12.3, 3.23], [4.06, 14.84, 3.29], [2.8, 13.46, 4.95], [5.15, 8.5, 5.0], [2.71, 8.83, 5.5], [6.42, 11.36, 5.56], [5.14, 9.94, 7.21], [3.97, 12.49, 7.26], [6.41, 12.84, 7.78], [3.87, 7.88, 7.87], [3.97, 13.93, 9.49], [6.3, 9.0, 9.6], [3.89, 9.36, 10.13], [2.7, 11.84, 10.09], [5.15, 12.93, 11.86], [5.05, 8.19, 12.34], [2.65, 13.22, 12.18], [2.39, 9.52, 14.11], [5.17, 14.51, 14.1], [7.48, 14.25, 14.59], [3.71, 11.52, 14.93], [5.0, 13.14, 16.35], [6.21, 10.5, 16.43], [3.77, 10.15, 16.98], [5.0, 7.57, 16.99], [6.22, 9.03, 18.68], [3.89, 13.98, 18.78], [6.33, 13.64, 19.22], [2.61, 11.09, 19.33], [3.88, 12.5, 20.95], [5.04, 9.96, 21.02], [2.61, 9.6, 21.54], [5.15, 14.58, 21.58], [5.04, 8.48, 23.25], [2.73, 13.44, 23.29], [5.18, 13.09, 23.77], [6.32, 10.57, 23.84], [6.26, 6.58, 14.68]]}, "run_times": ["search for forms and paths on the learned potential PET-MAD (143 atoms): 2,089 s on 16 vCPUs (AMD EPYC).", "r²SCAN relaxations of forms, paths and saddles in the DFT code, 12 runs (143 atoms): 35 to 144 s each on one H100.", "force constants on the learned potential PET-MAD, from which DFT's optimiser starts, 10 runs (143 atoms): 43 to 285 s each on 8 vCPUs (AMD EPYC, Intel Xeon).", "search for forms and paths on the learned potential PET-MAD, 11 runs (95 to 143 atoms): 2 to 519 s each on 8 vCPUs (AMD EPYC, Intel Xeon).", "r²SCAN single point, with a search for lower electronic states, in the DFT code, 10 runs (143 atoms): 30 to 40 s each on one H100.", "PBEsol stresses of the perfect crystal, for its lattice, in the DFT code (6 atoms): 76 s on 16 vCPUs (AMD EPYC).", "PBEsol single point, with a search for lower electronic states, in the DFT code, 4 runs (143 atoms): 17 to 27 s each on one H100.", "RPBE stresses of the perfect crystal, for its lattice, in the DFT code (6 atoms): 59 s on 16 vCPUs (AMD EPYC).", "RPBE single point, with a search for lower electronic states, in the DFT code, 4 runs (143 atoms): 18 to 22 s each on one H100.", "r²SCAN single point, with a search for lower electronic states, in the DFT code (144 atoms): 28 s on one H200.", "PBEsol single point, with a search for lower electronic states, in the DFT code (144 atoms): 19 s on one H200.", "RPBE single point, with a search for lower electronic states, in the DFT code (144 atoms): 22 s on one H200.", "r²SCAN relaxations of forms, paths and saddles in the DFT code, 4 runs (95 atoms): 299 to 794 s each on 8 vCPUs (AMD EPYC 9755).", "r²SCAN single point, with a search for lower electronic states, in the DFT code, 6 runs (95 to 96 atoms): 278 to 422 s each on 8 vCPUs (AMD EPYC, AMD EPYC 9755).", "PBEsol single point, with a search for lower electronic states, in the DFT code, 4 runs (95 to 96 atoms): 115 to 238 s each on 8 vCPUs (AMD EPYC, AMD EPYC 9755).", "RPBE single point, with a search for lower electronic states, in the DFT code, 4 runs (95 to 96 atoms): 99 to 208 s each on 8 vCPUs (AMD EPYC, AMD EPYC 9755)."]}